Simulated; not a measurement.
{"formula": "Cs4IrO5", "space_group": "I4", "property": "magnetic ordering temperature, exchange couplings and magnons", "method": {"name": "r²SCAN fit to collinear orders' energies, with a classical Monte Carlo", "program": "The DFT code and UppASD 6.0.2", "known_error": "On insulators in our tests, it came within a quarter of the measured ordering temperature for 8 of 17, and was mostly too high."}, "notes": ["The couplings are from the energies of collinear orders, with the relaxed crystal held. 12 runs were made, in cells of up to 40 atoms. The k-meshes have 15 to 24 points.", "The magnons are from linear spin-wave theory without anisotropy.", "The Curie–Weiss temperature is much rougher than an ordering temperature, and can have the wrong sign where couplings compete.", "A coupling's neighbours are the number of such pairs that an atom of its first site has, on average.", "With the same couplings, quantum spins S would have mean-field and Curie–Weiss temperatures (S + 1)/S times as large as these classical ones.", "The values leave out spin–orbit coupling.", "The remaining notes are on the crystal's structure and ground state.", "With spin–orbit coupling a gap in r²SCAN is usually too narrow, so it needn't be nearer the real one than the gap without.", "The magnetic orders were compared without spin–orbit coupling, which is strong on Ir, and can change which is lowest.", "r²SCAN can choose the wrong magnetic order, or give one to a crystal that really has none."], "caution": "The crystal's structure or ground state is in some doubt; see the notes after the results.", "values": {"neel_temperature_K": 6.4, "mean_field_temperature_K": 9.3, "curie_weiss_temperature_K": -17, "model_keeps_the_order": true, "magnon_bandwidth_meV": 1.9, "fastest_magnon_speed_km_per_s": 1.3, "slowest_magnon_speed_km_per_s": 0.68, "mean_spins_with_what_they_induce_μB": {"Ir": 3.0}, "chief_couplings": [{"pair": "Ir–Ir", "distance_Å": 5.89, "neighbours": 2, "spins": "parallel", "J_meV": -0.23}, {"pair": "Ir–Ir", "distance_Å": 6.93, "neighbours": 8, "spins": "opposed", "J_meV": -0.42}, {"pair": "Ir–Ir", "distance_Å": 8.87, "neighbours": 4, "spins": "parallel", "J_meV": -0.13}]}, "structure": {"cell": {"a": 8.867, "c": 5.894}, "sites": [["Cs", "8c", 0.1045, 0.2991, 0], ["Ir", "2a", 0, 0, 0.4554], ["O", "2a", 0, 0, 0.1421], ["O", "8c", 0.069, 0.2028, 0.5048]], "relaxed_in": "r²SCAN", "starting_structure": "a calculated one from the Alexandria database"}, "ground_state": {"method": "r²SCAN", "program": "dft", "energy_above_hull_meV_per_atom": 35, "magnetic_order": "antiferromagnetic"}, "notes_on_the_results": {"notes": ["They are fitted to E = −Σ J e·e over pairs of unit vectors, so a positive J favours parallel spins. There are 3 couplings, out to 8.9 Å, which take in those of longer bonds. The fit misses the energies by 0.01 meV per spin, where those energies span 3.4 meV per spin.", "All of one atom's couplings add up to: Ir +2.39 meV. In such a sum each counts as positive where it favours this order. In the model, parallel spins lie 3.4 meV per spin above this order, with the structure held.", "In the model this order is stable against every small turn, so no spiral, canting or other order lies lower.", "The remaining notes are on the crystal's structure and ground state.", "Without a U, the gap in r²SCAN of a compound with moments on an open d shell can be several times too narrow."]}, "run_times": {"this_property": ["r²SCAN single point, 4 runs (20 atoms, 24 k-points, spin-polarised): 24 to 35 s each on 4 vCPUs (Intel Xeon), summing to 2.0 min.", "r²SCAN single point, 8 runs (spin-polarised): from 12 s (20 atoms, 24 k-points) to 46 s (40 atoms, 16 k-points) on 16 vCPUs (Intel Xeon), summing to 2.6 min.", "UppASD, classical Heisenberg Monte Carlo temperature scan with the model's ground state and spin waves (2 spins and 14 couplings per cell, supercells of some thousands of spins): 17 s on 16 vCPUs (AMD EPYC).", "Together these used 54 vCPU-minutes."]}}